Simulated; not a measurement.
{"property": "hyperfine couplings of a paramagnetic defect, as ESR and ENDOR would see them", "host": "silicon", "formula": "Si", "defect": "an interstitial C", "symbol": "C_i", "charge": 1, "spin_S": "1/2", "method": "Every coupling is calculated by DFT, and not measured, in the plane-wave PAW program VASP 6.6.1 (a patched build), with the tensors as in Szász, Hornos, Marsman and Gali (Phys. Rev. B 88, 075202). Each is under its method's name: the screened hybrid HSE06; DD-PBE0, an unscreened hybrid with a share of 1/ε∞ = 0.089 of exact exchange (with ε∞ from HSE06 in our DFT code); the meta-GGA r²SCAN; or the GGA PBEsol. With less exact exchange a trapped carrier tends to spread further. The cell has 216 sites, on r²SCAN's lattice from our DFT code, with the Γ point alone, a cutoff of 400 eV and the PAW files C and Si_GW. The starting structure and the spin came from an earlier search over sites, shapes and spins, in r²SCAN and HSE06 in our DFT code. HSE06 relaxed it at that spin, aiming at forces under 0.05 eV/Å. Each method was then made self-consistent at that one structure and spin, from HSE06's orbitals. To show the one k-point's error, which is probably smaller in the hybrids, PBEsol was also run on a 2×2×2 Monkhorst–Pack mesh. The contact term includes VASP's perturbative term for the core's polarisation at C, which VASP finds with a GGA's potential in every method. It leaves out the frozen core's polarisation at Si. The calculation is scalar-relativistic, with no spin–orbit coupling, and so has no g shift and no orbital term. It has no vibrations either. Nuclear spins, moments and abundances are from EasySpin's table, after Stone (IAEA INDC(NDS)-0658 and 0650).", "lab_check": "For nuclei other than transition-metal guests' own, the method passed its check against 73 measured couplings of 45 centres: HSE06's median error in a coupling's size was 7%, with 65 within 30%. DD-PBE0's was 7%, r²SCAN's 10% and PBEsol's 19%. HSE06's median error in 16 measured quadrupole couplings' sizes was 8%, and 58 of 71 centres had the point group of their source's model. Signs weren't checked, and many of the measured values were read from abstracts or from others' tables. Another 8 measured centres have no finished calculation.", "known_error": "In tests in HSE06 on a few centres, the largest coupling of the atom with the most spin changed by up to 7% in a cell twice as large (5 centres, in SiC, AlN, Si₃N₄ and HfO₂), by up to 3% with a higher cutoff and finer grids (9 centres), and by under 1% when relaxed further (10). In the first two of those tests, weaker couplings changed by up to 11% and 6%. All of those were at the Γ point. For five more centres in smaller cells of InGaZnO₄, In₂O₃ and ZnO, three of them at a mean-value point, the higher cutoff and finer grids changed none by over 4%. In narrower gaps the spin reaches further, and the errors are larger: for Se⁺ in Si, in PBEsol, 512 sites on a mesh changed the nearest Si's coupling by about 20%, and a weaker one by over a factor of two. Each PAW file was tested on a few small radicals or free ions, against all-electron X2C in PySCF in the same functional, with the coupling's operator by our own code. Each isotope below has VASP's error in a for the worst test with s-like spin, and for the worst with pure p or d spin, whose a comes from polarisation alone, where there was such a test. Those errors are percentages of the all-electron HSE06 value, and a positive one lies on the side away from zero. With p or d spin, much of r²SCAN's and PBEsol's difference from HSE06 in a is this error in the core's treatment, so b and the atoms' spins compare the functionals more fairly. The field gradients weren't tested in that way. Quadrupole couplings of B, Zn, Ga, Ge and In may be somewhat off. Searching 61 defects again, with three times the random moves, found a lower state at 7 of their 183 stable charges (4%).", "definitions": "Couplings are for H = S·A·I, with the state's whole spin S, and include the sign of the isotope's magnetic moment. The isotropic part a is the contact term. The axial part b is half of the dipolar principal value of largest size, so an axial tensor has a + 2b along its axis and a − b across it. At g = 2, 28.0 MHz splits a line by 1 mT. Vzz is the electric field gradient's principal value of largest size, and η is |Vxx − Vyy|/|Vzz|. In the methods other than HSE06, b and Vzz are from the principal values whose axes lie nearest to HSE06's. An atom's spin is the net spin, in electrons, of all the space that is nearer to it than to any other atom, so a vacancy's is shared among its neighbours. The parts by angular momentum are those within its PAW sphere, which misses much of a diffuse orbital and can take in some of a neighbour's. Places are in Å from the defect's middle. They and the axes are in the Cartesian frame of the primitive cell below. A small v is a vacancy.", "notes": ["In PBEsol most of the spin has spread or moved to other atoms than HSE06's, as when the level falls in a band, so the values there aren't of the same state."], "structure_in_HSE06": {"in_words": "One C lies between the sites, with 3 Si at 1.77 to 1.85 Å.", "atoms_as_element_x_y_z_spin": ["C 0.00 0.00 0.00 0.57", "Si -0.01 0.01 -1.77 0.01", "Si 1.25 -1.25 0.55 0.01", "Si -1.25 1.25 0.55 0.01", "Si -0.04 -2.77 1.78 0.04", "Si 2.77 0.05 1.77 0.04", "Si -2.77 -0.03 1.77 0.04", "Si 0.04 2.78 1.77 0.04"]}, "spin_on_all_atoms_by_element": {"HSE06": {"C": 0.57, "Si": 0.43}, "DD-PBE0": {"C": 0.47, "Si": 0.53}, "r²SCAN": {"C": 0.54, "Si": 0.46}, "PBEsol": {"C": 0.19, "Si": 0.81}, "PBEsol on the mesh": {"C": 0.4, "Si": 0.6}}, "isotopes": {"¹³C": {"I": "1/2", "γ/2π_MHz/T": 10.708, "natural_abundance_percent": 1.07, "tests_on_radicals": {"with s-like spin": {"all_electron_a_in_HSE06_MHz": 288, "VASP's_error_percent": {"HSE06": 1, "r²SCAN": 9, "PBEsol": 5}}, "with pure p spin": {"all_electron_a_in_HSE06_MHz": 83.2, "VASP's_error_percent": {"HSE06": 5, "r²SCAN": 40, "PBEsol": 19}}, "VASP's_error_in_b_in_HSE06_percent": 3}}, "²⁹Si": {"I": "1/2", "γ/2π_MHz/T": -8.465, "natural_abundance_percent": 4.6832, "tests_on_radicals": {"with s-like spin": {"all_electron_a_in_HSE06_MHz": -416, "VASP's_error_percent": {"HSE06": 1, "r²SCAN": -5, "PBEsol": 2}}, "with pure p spin": {"all_electron_a_in_HSE06_MHz": -145, "VASP's_error_percent": {"HSE06": 3, "r²SCAN": -15, "PBEsol": 8}}, "VASP's_error_in_b_in_HSE06_percent": -1}}}, "about_the_shells": "No symmetry was imposed on the runs. The approximate point group has those of the crystal's operations that keep the nearby atoms within 0.07 Å (0.2 Å in a flexible network, if its bonds match), and the main spins and their couplings within 15%, in HSE06 or on a mesh if one was run. Spins and tensors are averaged over it, since the supercell and its k-point often have less symmetry than the defect. Where they split like nuclei by more than that, the group found is too low. A shell is the nuclei of one element that lie about as far from the defect's middle and whose principal values match within about 5% of the largest, by symmetry or by chance. Its values are their mean, and its place, neighbours and axis are those of one of them. Only the defect's own atoms, those with the most spin and the most strongly coupled are given, and none that lies nearly as close to the defect's image in the next cell. The values are for one frozen structure, whose spin can be gathered on fewer atoms than ESR finds. A real centre that hops or tunnels between like distortions shows their average, and one on another of the host's sites may differ.", "approximate_point_group": "C2v", "shells": [{"nucleus": "¹³C", "count": 1, "role": "the defect's own and the one with the most spin in HSE06", "place_Å": "0.00 0.00 0.00", "neighbours": "3 Si at 1.77 to 1.85 Å", "spin_on_each_atom": {"HSE06": 0.569, "DD-PBE0": 0.47, "r²SCAN": 0.538, "PBEsol": 0.19, "PBEsol on the mesh": 0.404}, "spin_in_its_sphere_in_HSE06": {"s": 0.018, "p": 0.288}, "isotropic_a_MHz": {"HSE06": 59.9, "DD-PBE0": 42.4, "r²SCAN": 100, "PBEsol": 15.3, "PBEsol on the mesh": 34.9}, "core's_part_of_a_in_HSE06_MHz": -60.1, "axial_b_MHz": {"HSE06": 50.5, "DD-PBE0": 42.3, "r²SCAN": 49.5, "PBEsol": 16.5, "PBEsol on the mesh": 35.5}, "principal_values_in_HSE06_MHz": [161, 9.41, 9.38], "axis_of_b_in_HSE06": "0.71 0.71 0.00"}, {"nucleus": "²⁹Si", "count": 2, "place_Å": "1.49 1.51 -2.64", "from_the_nearest_atom_with_the_most_spin_Å": 3.39, "neighbours": "4 Si at 2.29 to 2.36 Å", "spin_on_each_atom": {"HSE06": 0.041, "DD-PBE0": 0.037, "r²SCAN": 0.04, "PBEsol": 0.016, "PBEsol on the mesh": 0.038}, "spin_in_its_sphere_in_HSE06": {"s": 0.004, "p": 0.018, "d": 0.001}, "isotropic_a_MHz": {"HSE06": -32.8, "DD-PBE0": -33.2, "r²SCAN": -38.4, "PBEsol": -22.6, "PBEsol on the mesh": -31.9}, "axial_b_MHz": {"HSE06": -6.05, "DD-PBE0": -5.2, "r²SCAN": -5.63, "PBEsol": -1.75, "PBEsol on the mesh": -5.36}, "principal_values_in_HSE06_MHz": [-44.9, -27.1, -26.5], "axis_of_b_in_HSE06": "-0.50 -0.50 0.71"}, {"nucleus": "²⁹Si", "count": 1, "place_Å": "-0.01 0.01 -1.77", "from_the_nearest_atom_with_the_most_spin_Å": 1.77, "neighbours": "1 C at 1.77 Å and 2 Si at 2.29 Å", "spin_on_each_atom": {"HSE06": 0.009, "DD-PBE0": 0.012, "r²SCAN": 0.006, "PBEsol": 0.007, "PBEsol on the mesh": 0.017}, "spin_in_its_sphere_in_HSE06": {"s": -0.004, "p": -0.011, "d": 0.016}, "isotropic_a_MHz": {"HSE06": 40.4, "DD-PBE0": 28.1, "r²SCAN": 30.7, "PBEsol": 8.7, "PBEsol on the mesh": 20.4}, "axial_b_MHz": {"HSE06": 0.21, "DD-PBE0": 0.09, "r²SCAN": 0.53, "PBEsol": -0.04, "PBEsol on the mesh": -0.57}, "principal_values_in_HSE06_MHz": [40.8, 40.3, 40.1], "axis_of_b_in_HSE06": "0.71 0.71 0.00"}, {"nucleus": "²⁹Si", "count": 4, "place_Å": "2.77 0.05 1.77", "from_the_nearest_atom_with_the_most_spin_Å": 3.29, "neighbours": "4 Si at 2.34 to 2.36 Å", "spin_on_each_atom": {"HSE06": 0.035, "DD-PBE0": 0.036, "r²SCAN": 0.036, "PBEsol": 0.023, "PBEsol on the mesh": 0.033}, "spin_in_its_sphere_in_HSE06": {"s": 0.003, "p": 0.014, "d": 0.001}, "isotropic_a_MHz": {"HSE06": -26.5, "DD-PBE0": -22.5, "r²SCAN": -28.1, "PBEsol": -10.6, "PBEsol on the mesh": -19.9}, "axial_b_MHz": {"HSE06": -4.96, "DD-PBE0": -5.0, "r²SCAN": -4.99, "PBEsol": -3.22, "PBEsol on the mesh": -4.39}, "principal_values_in_HSE06_MHz": [-36.4, -21.9, -21.2], "axis_of_b_in_HSE06": "0.59 0.56 0.58"}, {"nucleus": "²⁹Si", "count": 2, "place_Å": "1.25 -1.25 0.55", "from_the_nearest_atom_with_the_most_spin_Å": 1.85, "neighbours": "1 C at 1.85 Å and 3 Si at 2.34 to 2.45 Å", "spin_on_each_atom": {"HSE06": 0.011, "DD-PBE0": 0.018, "r²SCAN": 0.008, "PBEsol": 0.017, "PBEsol on the mesh": 0.023}, "spin_in_its_sphere_in_HSE06": {"s": -0.004, "p": -0.009, "d": 0.011}, "isotropic_a_MHz": {"HSE06": 32.0, "DD-PBE0": 24.1, "r²SCAN": 28.7, "PBEsol": 8.43, "PBEsol on the mesh": 15.8}, "axial_b_MHz": {"HSE06": 0.42, "DD-PBE0": 0.58, "r²SCAN": 0.59, "PBEsol": 0.73, "PBEsol on the mesh": 0.71}, "principal_values_in_HSE06_MHz": [32.8, 31.8, 31.3], "axis_of_b_in_HSE06": "0.67 -0.67 0.31"}, {"nucleus": "²⁹Si", "count": 4, "place_Å": "-4.11 1.38 3.08", "from_the_nearest_atom_with_the_most_spin_Å": 5.32, "neighbours": "4 Si at 2.34 to 2.36 Å", "spin_on_each_atom": {"HSE06": 0.011, "DD-PBE0": 0.011, "r²SCAN": 0.011, "PBEsol": 0.009, "PBEsol on the mesh": 0.013}, "spin_in_its_sphere_in_HSE06": {"s": 0.001, "p": 0.004}, "isotropic_a_MHz": {"HSE06": -7.86, "DD-PBE0": -7.43, "r²SCAN": -8.58, "PBEsol": -4.0, "PBEsol on the mesh": -7.36}, "axial_b_MHz": {"HSE06": -1.41, "DD-PBE0": -1.42, "r²SCAN": -1.43, "PBEsol": -1.11, "PBEsol on the mesh": -1.6}, "principal_values_in_HSE06_MHz": [-10.7, -6.62, -6.28], "axis_of_b_in_HSE06": "0.69 -0.44 -0.58"}, {"nucleus": "²⁹Si", "count": 4, "place_Å": "-0.01 -5.46 4.42", "from_the_nearest_atom_with_the_most_spin_Å": 7.02, "neighbours": "4 Si at 2.35 to 2.36 Å", "spin_on_each_atom": {"HSE06": 0.005, "DD-PBE0": 0.007, "r²SCAN": 0.006, "PBEsol": 0.008, "PBEsol on the mesh": 0.007}, "spin_in_its_sphere_in_HSE06": {"p": 0.002}, "isotropic_a_MHz": {"HSE06": -3.5, "DD-PBE0": -3.29, "r²SCAN": -4.1, "PBEsol": -1.73, "PBEsol on the mesh": -2.2}, "axial_b_MHz": {"HSE06": -0.64, "DD-PBE0": -0.86, "r²SCAN": -0.8, "PBEsol": -1.19, "PBEsol on the mesh": -0.93}, "principal_values_in_HSE06_MHz": [-4.77, -2.95, -2.77], "axis_of_b_in_HSE06": "0.66 0.56 -0.50"}, {"nucleus": "²⁹Si", "count": 4, "place_Å": "-1.38 -4.12 -5.19", "from_the_nearest_atom_with_the_most_spin_Å": 6.77, "neighbours": "4 Si at 2.34 to 2.36 Å", "spin_on_each_atom": {"HSE06": 0.003, "DD-PBE0": 0.003, "r²SCAN": 0.003, "PBEsol": 0.002, "PBEsol on the mesh": 0.004}, "spin_in_its_sphere_in_HSE06": {"p": 0.001}, "isotropic_a_MHz": {"HSE06": -3.69, "DD-PBE0": -3.82, "r²SCAN": -4.1, "PBEsol": -2.17, "PBEsol on the mesh": -1.81}, "axial_b_MHz": {"HSE06": -0.28, "DD-PBE0": -0.18, "r²SCAN": -0.22, "PBEsol": 0.05, "PBEsol on the mesh": -0.39}, "principal_values_in_HSE06_MHz": [-4.25, -3.5, -3.32], "axis_of_b_in_HSE06": "0.69 0.48 0.54"}], "agreement_between_methods": {"about": "Each is against HSE06. The overlap is 1 − Σ|s − s′|/Σ(|s| + |s′|) over all atoms, and is 1 where their spins are the same. The counts and the mean are over the shells above that have a principal value of 5 MHz or more in HSE06, and the mean is of the changes' sizes, in the principal value whose axis lies nearest to that of HSE06's largest.", "DD-PBE0": {"overlap_of_the_atoms'_spins": 0.89, "shells_with_the_same_sign_of_a": "6 of 6", "same_strongest_shell": true, "mean_change_in_the_largest_principal_value_percent": 15}, "r²SCAN": {"overlap_of_the_atoms'_spins": 0.95, "shells_with_the_same_sign_of_a": "6 of 6", "same_strongest_shell": true, "mean_change_in_the_largest_principal_value_percent": 13}, "PBEsol": {"overlap_of_the_atoms'_spins": 0.5, "shells_with_the_same_sign_of_a": "6 of 6", "same_strongest_shell": true, "mean_change_in_the_largest_principal_value_percent": 59}}, "host_crystal": {"space_group": "Fd-3m", "primitive_cell_Å": ["0.0000 2.7221 -2.7221", "-2.7221 -2.7221 0.0000", "0.0000 2.7221 2.7221"], "supercell_matrix": [[-3, -6, -3], [-3, 0, 3], [-3, 0, -3]], "nearest_image_Å": 16.3}, "run_times": ["a rough start in PBEsol or PBEsol+U, an HSE06 relaxation, and the couplings in HSE06 and then in the three other methods, and in PBEsol on a mesh, in VASP (217 atoms): 7,575 s on 32 vCPUs (AMD EPYC)."]}